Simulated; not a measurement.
{"formula": "MgCdTeSe", "space_group": "R3m", "property": "lattice thermal conductivity", "of": {"temperature_K": 600}, "method": {"name": "the phonons' Boltzmann equation with three-phonon, four-phonon and isotope scattering, and wave-like tunnelling between branches, on forces from r²SCAN+rVV10", "program": "The DFT code, phono3py 4.13 and FourPhonon 1.3, with our own scripts for the force constants", "known_error": "In our tests near 300 K, some in PBEsol, crystals that were too anharmonic for this method or had imaginary modes came out at 0.3 to 4 times the measured value."}, "notes": ["Mg and Cd are ordered here on sites with like surroundings, over which a real sample may mix them at random. The conductivity is the ordered model's. Scattering by disorder is left out, so the disordered alloy's may be several times lower, above all where it mixes unlike masses.", "Wavevectors q are in the reciprocal axes of the conventional cell.", "The values leave out spin–orbit coupling.", "The remaining notes are on the crystal's structure and ground state.", "The gap in r²SCAN+rVV10 is typically 20 to 30% too narrow, by our tests.", "With spin–orbit coupling a gap in r²SCAN+rVV10 is usually too narrow, so it needn't be nearer the real one than the gap without."], "caution": "Some of these results are doubtful; see the notes after them.", "structure": {"cell": {"a": 4.409, "c": 21.656}, "sites": [["Mg", "3a", 0, 0, 0], ["Cd", "3a", 0, 0, 0.4864], ["Te", "3a", 0, 0, 0.8709], ["Se", "3a", 0, 0, 0.364]], "relaxed_in": "r²SCAN+rVV10", "starting_structure": "a calculated one from the Alexandria database"}, "values": {"conductivity_W_per_m_K": null}, "ground_state": {"method": "r²SCAN+rVV10", "program": "dft", "energy_above_hull_meV_per_atom": 72, "magnetic_order": "none"}, "notes_on_the_results": {"notes": ["The conductivity isn't settled, since in displacements as large as thermal motion's at 600 K the cubic forces are 32.2% of the harmonic ones, and we trust force constants of the lattice at rest only up to 30%. Its phonons' widths are on average 4.1% of their frequencies. The fitted force constants give no imaginary phonon.", "The solution itself came to 2.73 W/(m K), as a mean over directions. That and the figures below may be far off, and count as no values. In our tests, crystals that were too anharmonic mostly came out at 0.4 to 0.9 times their measured conductivities, but CuI at 4 times. The force constants were fitted to the forces in 150 randomly displaced supercells, with Born charges found by perturbation theory with r²SCAN.", "By direction, the solution came to 2.94 W/(m K) in the plane of a and b, and 2.30 along c.", "The heat capacity is 1.35 MJ/(m³ K). In displacements as large as classical thermal motion's, the cubic forces are 32% of the harmonic ones. The strongest bonds set that figure, which says little of a loosely held atom. Over all the modes, most of which carry little heat, the phonons' widths are on average 4.1% of their frequencies, and would be 1.9% without four-phonon scattering. Four-phonon collisions make 36% of the scattering of those that carry the heat.", "Half of the heat is carried by phonons below 33 cm⁻¹, and nine tenths below 89, in a spectrum that reaches 279 and whose widest gap runs from 190 to 231. Half is carried by free paths of over 20 nm, in modes that hold 1.8% of the heat capacity. Half is carried by phonons that are faster than 1.8 km/s, and half by those that live longer than 11 ps. These medians follow whichever modes still carry the heat, so more scattering can raise them.", "By frequency, in steps of 20 cm⁻¹ from zero, the shares of the heat are 29, 27, 16, 13, 8 and 3%, with 3% above 120. By branch, counted from the lowest at each wavevector, the first 6 carry 20, 24, 23, 17, 12 and 2%, and the other 6 together 1%.", "These are the 8 modes with the largest shares of the heat on this mesh of 3,249 wavevectors, each with its number of equivalent wavevectors, its frequency, speed and lifetime, and their joint share: branch 3 at q = (1/19, 0, 0), ×6, 18 cm⁻¹, 3.8 km/s, 82 ps, 4.7%; branch 3 at q = (0, 0, 1/3), ×2, 20 cm⁻¹, 3.9 km/s, 110 ps, 2.8%; branch 2 at q = (1/19, 0, 0), ×6, 8 cm⁻¹, 1.8 km/s, 200 ps, 2.7%; branch 2 at q = (0, 1/19, 1/3), ×6, 15 cm⁻¹, 2.4 km/s, 120 ps, 2.7%; branch 1 at q = (1/19, 0, 0), ×6, 8 cm⁻¹, 1.9 km/s, 190 ps, 2.6%; branch 3 at q = (1/19, 0, 1/3), ×6, 24 cm⁻¹, 3.3 km/s, 55 ps, 2.4%; branch 3 at q = (0, 1/19, 1/3), ×6, 25 cm⁻¹, 3.4 km/s, 45 ps, 2.0%; branch 1 at q = (1/19, 0, 1/3), ×6, 13 cm⁻¹, 1.8 km/s, 140 ps, 1.8%. The modes nearest Γ also stand for the longer waves that the mesh misses, so their shares, and those of the lowest frequencies, depend on the mesh. The four-phonon rates are sampled at random, so the lifetime and share of a mode that is scattered mostly that way can be far off.", "It would be 68% higher without four-phonon scattering, 1% higher with one isotope of each element, and 2% lower by relaxation times, which treat every collision as resisting the flow. Tunnelling between modes gives 3% of it, or 0.08 W/(m K), which is left out of the shares of the heat above. Our own correction for the longest sound waves, which phono3py's mesh samples poorly, gives 10% of the conductivity. In grains of 100 nm, whose walls scatter every phonon, it is 1.84 W/(m K), or 67% as much. Of the heat in those grains, tunnelling aside, half is carried below 50 cm⁻¹ and nine tenths below 99, and the lowest three branches carry 55%. With the bulk crystal's tunnelling, the conductivity within such a grain is 2.15 W/(m K) along a, 2.15 along b and 1.23 along c. Tunnelling isn't calculated again for the mean values without four-phonon scattering, with one isotope of each element and in grains, but is held at 0.08 W/(m K).", "By the fitted force constants, the lowest optical mode at Γ is 39 cm⁻¹, moving the atoms mostly perpendicular to c, with 53% of its kinetic energy on Se, 17% on Cd, 17% on Mg and 13% on Te; and the lowest mode of the waves that double the cell, at q = (0, 0, 3/2), is 24 cm⁻¹, moving the atoms mostly perpendicular to c, with 50% of its kinetic energy on Cd and 49% on Te. Under 40 cm⁻¹ the fit can be off by tens of cm⁻¹, and can hide a weak instability.", "At 600 K its phonons are strongly damped. Heat then also shifts their frequencies, which is left out, and can change the value by a third or more.", "A separate calculation of its harmonic spectrum, by frozen waves, found no imaginary mode at its own wavevectors."]}, "run_times": {"this_property": ["Drawing of randomly displaced supercells: 1 s on 4 vCPUs (Intel Xeon).", "r²SCAN+rVV10 single point, 98 runs: from 10 s (24 atoms, 12 k-points) to 31 s (32 atoms, 18 k-points) on 16 vCPUs (AMD EPYC), summing to 24 min.", "r²SCAN+rVV10 single point, 56 runs: from 10 s (16 atoms, 2×2×2 k-mesh) to 26 s (20 atoms, 12 k-points) on 4 vCPUs (AMD EPYC), summing to 19 min.", "r²SCAN DFPT permittivity and Born charges with their ground state (4 atoms, 196 k-points, further k-points of its own for the field's response): 46 s on 4 vCPUs (AMD EPYC).", "phono3py and FourPhonon, phonon Boltzmann transport with three-phonon scattering and randomly sampled four-phonon processes, after a fit of force constants to given forces (4 atoms, 3,249 three-phonon q-points): 2.4 min on 16 vCPUs (AMD EPYC).", "Together these used 8.3 vCPU-hours."]}}